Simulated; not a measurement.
{"formula": "C11H11N5O7", "space_group": "P-1", "property": "effective masses", "method": {"name": "r²SCAN+rVV10 without spin–orbit coupling or phonons, as the bare bands' conductivity masses, averaged over each edge's carriers at 300 K", "program": "The DFT code and BoltzTraP2 26.3.1"}, "notes": ["A carrier's mass is the harmonic mean over directions.", "The distance to the next band is the least at one k-point, among the states within 0.1 eV of the edge.", "A density-of-states mass gives the effective density of states at 300 K, and can lie under the conductivity mass where a band isn't parabolic.", "Values are capped at 50 mₑ. A heavier mass is only rough, and the interpolation's noise can make it far too light.", "Coordinates of k are in the reciprocal axes of the conventional cell."], "caution": "The crystal's structure or ground state is in some doubt; see the notes after the results.", "values": {"electron_mass_mₑ": 16, "electron_masses_by_direction_mₑ": {"at 3° from a": 7.8, "at 4° from b": 20, "at 3° from the normal to the ab plane": "over 50"}, "electron_density_of_states_mass_mₑ": 8.4, "effective_density_of_conduction_states_at_300_K_per_cm3": 6.1e+20, "conduction_bottom_at": "zone-boundary point k = (0, 0, 0.5)", "distance_to_the_next_conduction_band_eV": 0.09, "hole_mass_mₑ": 3.8, "hole_masses_by_direction_mₑ": {"along a": 1.3, "at 3° from [01−1]": "over 50", "at 10° from [011]": "over 50"}, "hole_density_of_states_mass_mₑ": 6.4, "effective_density_of_valence_states_at_300_K_per_cm3": 4e+20, "valence_top_at": "zone-boundary point k = (0.5, 0, 0)", "distance_to_the_next_valence_band_eV": 0.23}, "structure": {"cell": {"a": 6.921, "b": 9.456, "c": 10.212, "alpha": 79.78, "beta": 81.69, "gamma": 85.36}, "sites": [["C", "2i", 0.0343, 0.4469, 0.3627], ["C", "2i", 0.0607, 0.2809, 0.1986], ["C", "2i", 0.1271, 0.1651, 0.9962], ["C", "2i", 0.2012, 0.4866, 0.1237], ["C", "2i", 0.2287, 0.4075, 0.0226], ["C", "2i", 0.2379, 0.9619, 0.4628], ["C", "2i", 0.2754, 0.0951, 0.5077], ["C", "2i", 0.3352, 0.955, 0.3259], ["C", "2i", 0.3927, 0.1981, 0.4313], ["C", "2i", 0.4463, 0.0607, 0.2489], ["C", "2i", 0.4764, 0.1812, 0.3028], ["H", "2i", 0.0071, 0.1914, 0.9361], ["H", "2i", 0.0154, 0.805, 0.7347], ["H", "2i", 0.0474, 0.6391, 0.5738], ["H", "2i", 0.0571, 0.4538, 0.6501], ["H", "2i", 0.1021, 0.0654, 0.0663], ["H", "2i", 0.1633, 0.4654, 0.4056], ["H", "2i", 0.2637, 0.1544, 0.9303], ["H", "2i", 0.2472, 0.5916, 0.1285], ["H", "2i", 0.2996, 0.432, 0.9208], ["H", "2i", 0.4227, 0.2908, 0.472], ["H", "2i", 0.5137, 0.0497, 0.1485], ["O", "2i", 0.0997, 0.0317, 0.7183], ["O", "2i", 0.1361, 0.867, 0.5299], ["O", "2i", 0.2249, 0.2396, 0.6696], ["O", "2i", 0.2848, 0.7146, 0.3407], ["O", "2i", 0.3431, 0.8422, 0.1426], ["O", "2i", 0.324, 0.73, 0.8877], ["O", "2i", 0.3814, 0.6024, 0.7275], ["N", "2i", 0.0964, 0.4052, 0.2319], ["N", "2i", 0.1409, 0.2799, 0.0718], ["N", "2i", 0.194, 0.1234, 0.6393], ["N", "2i", 0.319, 0.829, 0.2665], ["N", "2i", 0.4022, 0.7103, 0.7755]], "relaxed_in": "r²SCAN+rVV10", "starting_structure": "a measured one from the Crystallography Open Database"}, "ground_state": {"method": "r²SCAN+rVV10", "program": "dft", "energy_above_hull_meV_per_atom": 494, "magnetic_order": "none"}, "notes_on_the_results": {"notes": ["Electrons, whose edge lies at the zone-boundary point k = (0, 0, 0.5): 7.80 mₑ at 3° from a, 19.8 at 4° from b and 110 at 3° from the normal to the ab plane, with a harmonic mean of 16.0. Their density-of-states mass, with all bands and valleys, is 8.40 mₑ. At the edge's own wavevector, the next band lies 0.19 eV higher. Among the states within 0.1 eV of the edge, that vertical distance falls to about 0.09 eV.", "Holes, whose edge lies at the zone-boundary point k = (0.5, 0, 0): 1.32 mₑ along a, 69 at 3° from [01−1] and 82 at 10° from [011], with a harmonic mean of 3.84. Their density-of-states mass, with all bands and valleys, is 6.36 mₑ. At the edge's own wavevector, the next band lies 0.33 eV lower. Among the states within 0.1 eV of the edge, that vertical distance falls to about 0.23 eV.", "The remaining notes are on the crystal's structure and ground state.", "Its volume ends 6% smaller than in the measured structure from which it began. The calculation leaves out thermal and zero-point expansion.", "In our tests on crystals of molecules, so narrow a gap in r²SCAN+rVV10 was typically 25 to 40% narrower than HSE06's, which may itself be too narrow."], "on_the_method": {"known_error": "We have no test on crystals of molecules or on bands as narrow as its electrons' and holes', whose masses depend strongly on the functional, and whose real carriers often hop as small polarons."}}, "run_times": {"this_property": ["r²SCAN+rVV10 single point with band energies, 6 runs (68 atoms, 18 k-points): from 24 s (bands at 32 k-points) to 1.7 min (bands at 320 k-points) on 16 vCPUs (Intel Xeon), summing to 5.8 min.", "BoltzTraP2, band interpolation and Boltzmann transport (68 atoms, 7 bands, 332 irreducible k-points): 4 s on 4 vCPUs (AMD EPYC).", "Together these used 93 vCPU-minutes."]}}